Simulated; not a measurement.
{"material": "Fm-3m NdS(100) on Pnma GeSe(001)", "family": "metals on semiconductors and insulators", "design": {"substrate": "GeSe", "film": "NdS", "fit": 1}, "method": "One abrupt interface between two stoichiometric slabs in vacuum, at 0 K, with the film strained to the substrate. Indices are on the axes of each space group's standard setting. Each crystal was relaxed beforehand in r²SCAN+rVV10 in VASP. The learned potential PET-MAD ranked its faces and endings, and with D3 chose the arrangement, and but for magnetic metals and some other magnets set the film's thinning and inner displacements and each slab's far face, which DFT holds as they are. r²SCAN+rVV10 in our DFT code (PAW, 480 eV, dipole correction) relaxed up to 6 Å on each side of the interface, and the same atoms of each slab alone, for up to three pairs of endings. The values are those of the pair with the highest work of separation less the cost of its two cuts, which is the potential's less what the bare slabs gain in DFT. Band edges are those of the unstrained bulk crystals in HSE06, plus any spin–orbit shift from r²SCAN in VASP, lined up by the atoms' potentials in each slab's middle, and followed to the interface along any field there.", "check_against_measurements": {"summary": "The barriers were compared with published measurements on 249 pairs, whatever face was measured and with a pair's two barriers related by its measured gap, and were 0.45 eV off for electrons and 0.53 for holes (root mean square), with the largest misses on wide gaps. Their differences between two substrates under one metal beat predicting none, though for electrons only narrowly without the gaps of over 5 eV, but those between two metals on one substrate didn't: they were 0.44 eV off against 0.38, though 70% of those measured at 0.2 eV or more had the right sign. The works were compared with those of 62 pairs, mostly from liquid drops on ceramics or glass and then raised by 28% (the median by which the solid metals' calculated surface energies exceed their liquids' measured surface tensions), and were 0.76 J/m² too high on average, most of all on nitrides, SiC and diamond, and their differences were worse than predicting none (1.04 against 0.54 J/m²). The dipole is unchecked. Where two metals' barriers were calculated to differ by 0.65 eV or more, the measured difference was typically a third of that, so a ranking of metals is the calculation's, and may not hold in real contacts. The 25 electron barriers that were calculated at 0.6 eV or less, with 1.5 eV or more for holes, were 0.5 eV too low on average. About a fifth of the library was added after this comparison: most of its magnets, ordered alloys and semimetals, every crystal of over 24 atoms, and those with Pr, Nd or a noble gas. Eleven electron barriers with those metals, seven of them Cr's, were then 0.77 eV off, or 0.43 without Cr on BN, which was 2.2 eV too low. Three more were stopped unfinished.", "properties": {"electron barrier": {"bar": "missed, with an error in a change of substrate of 0.63 eV, against a bar of 0.40 and 1.31 for predicting no change", "least_change_taken_as_resolved": "0.65 eV"}, "hole barrier": {"bar": "missed, with an error in a change of substrate of 0.80 eV, against a bar of 0.40 and 1.71 for predicting no change", "least_change_taken_as_resolved": "0.8 eV"}}, "failed": {"a barrier's change between two metals on one substrate": "an error of 0.44 eV, against a bar of 0.40 and 0.38 for predicting no change", "work of separation": "an error in a change of 1.04 J/m², against a bar of 0.45 and 0.54 for predicting no change"}}, "warnings": ["The 4f electrons of Nd are held in the core, as for a trivalent atom, by pslibrary's PAW files with an added f projector that was set by agreement with VASP.", "Nothing tests whether the two crystals would react, or whether this interface could be grown. Other faces, endings or oxygen contents can give very different values."], "caution": "Some of these results are doubtful; see the notes after them.", "substrate": {"formula": "GeSe", "space_group": "Pnma", "lattice_lengths_A": [10.904, 3.785, 4.571], "face": "(001)", "cells_in_the_ending": 1, "outer_planes_before_relaxing": "Ge, Se₂ at 1.8 Å, Ge at 2.3 Å", "hse06_gap_eV": 1.33, "r2scan_rvv10_gap_without_spin_orbit_coupling_eV": 1.04, "spin_orbit_coupling_included": true, "bare_ionisation_energy_eV": 4.86, "bare_electron_affinity_eV": 3.52}, "film": {"formula": "NdS", "space_group": "Fm-3m", "lattice_lengths_A": [5.735, 5.735, 5.735], "face": "(100)", "cells_in_the_ending": 1, "outer_planes_before_relaxing": "NdS, NdS at 2.9 Å", "note": "The lattice lengths are the unstrained crystal's, and the bare levels the strained film's.", "bare_work_function_eV": 2.42}, "fit": "8 cells of NdS(100) on 3 of GeSe(001), with [010] along [100], in 123.8 Å² and 200 atoms; the film is strained by −1.0% and −4.9% in the plane and +0.6% along its normal", "values": {"electron_barrier_eV": 0.72, "hole_barrier_eV": 0.62, "work_of_separation_J_per_m2": 0.71, "shortest_distance_across_A": 2.9, "interface_dipole_eV": -1.82}, "standard_errors": {}, "definitions": {"electron_barrier_eV": "The substrate's conduction edge less the Fermi level.", "hole_barrier_eV": "The Fermi level less the substrate's valence edge.", "work_of_separation_J_per_m2": "The energy to part the interface into two relaxed slabs, with the film still strained.", "shortest_distance_across_A": "The shortest distance between an atom of the substrate and one of the film.", "interface_dipole_eV": "How far joining raises the film's levels against the substrate's, from where a common vacuum level puts them."}, "search": ["the learned potential PET-MAD, with D3's dispersion, relaxed 32 placings, and has a work of separation of 0.96 J/m² for this one", "GeSe ends, before relaxing and in one cell of its face, in Ge, Se₂ at 1.8 Å, Ge at 2.3 Å", "NdS ends, before relaxing and in one cell of its face, in NdS, NdS at 2.9 Å", "the potential has no spin, and was given La in place of Nd"], "other_endings": [], "bonding": "shortest distance across 2.90 Å (Nd–Se, the film's atom first); contacts within 1.17 times their covalent radii and 0.7 Å of both atoms' shortest: Nd–Se 6.5 per nm² at 2.90–3.34 Å, Nd–Ge 7.3 per nm² at 3.02–3.54 Å", "structure": {"cell_A": [[0.0, 10.904, 0.0], [-11.356, 0.0, 0.0], [0.0, 0.0, 51.2]], "symbols": "Ge Se Se Ge Ge Se Se Ge Ge Se Se Ge Ge Se Se Ge Ge Se Se Ge Ge Se Se Ge Ge Se Se Ge Ge Se Se Ge Ge Se Se Ge Ge Se Se Ge Ge Se Se Ge Ge Se Se Ge Ge Se Se Ge Ge Se Se Ge Ge Se Se Ge Ge Se Se Ge Ge Se Se Ge Ge Se Se Ge Ge Se Se Ge Ge Se Se Ge Ge Se Se Ge Ge Se Se Ge Ge Se Se Ge Ge Se Se Ge Ge Se Se Ge Ge Se Se Ge Ge Se Se Ge Ge Se Se Ge Ge Se Se Ge Ge Se Se Ge Nd S Nd S Nd S Nd S Nd S Nd S Nd S Nd S Nd S Nd S Nd S Nd S Nd S Nd S Nd S Nd S Nd S Nd S Nd S Nd S Nd S Nd S Nd S Nd S Nd S Nd S Nd S Nd S Nd S Nd S Nd S Nd S Nd S Nd S Nd S Nd S Nd S Nd S Nd S Nd S", "substrate_atoms": 120, "positions_from_the_learned_potential_A": [[-4.73, 0.51, 6.89], [-6.62, 1.53, 8.25], [-4.73, 9.2, 8.17], [-6.63, 4.1, 8.72], [-6.63, 9.58, 9.85], [-4.73, 3.81, 10.38], [-6.62, 7.09, 10.46], [-4.73, 1.29, 11.04], [-4.73, 6.82, 12.16], [-6.62, 1.61, 12.72], [-4.73, 9.29, 12.82], [-6.62, 4.11, 13.3], [-6.62, 9.56, 14.53], [-4.73, 3.84, 15.01], [-6.62, 7.06, 15.11], [-4.73, 1.34, 15.59], [-4.73, 6.8, 16.81], [-6.62, 1.61, 17.29], [-4.73, 9.29, 17.4], [-6.62, 4.11, 17.88], [-6.62, 9.56, 19.1], [-4.73, 3.84, 19.58], [-6.62, 7.06, 19.68], [-4.73, 1.34, 20.16], [-4.73, 6.8, 21.38], [-6.62, 1.61, 21.86], [-4.73, 9.29, 21.97], [-6.62, 4.11, 22.45], [-6.62, 9.56, 23.67], [-4.73, 3.84, 24.15], [-6.57, 7.09, 24.34], [-4.73, 1.32, 24.53], [-4.73, 6.92, 26.07], [-6.63, 1.42, 26.27], [-4.73, 9.42, 26.72], [-6.39, 3.58, 27.47], [-6.65, 9.88, 28.3], [-4.73, 2.37, 29.22], [-6.58, 7.56, 29.35], [-4.76, 5.91, 28.93], [-0.95, 0.51, 6.89], [-2.84, 1.53, 8.25], [-0.95, 9.2, 8.17], [-2.84, 4.1, 8.72], [-2.84, 9.58, 9.85], [-0.95, 3.81, 10.38], [-2.84, 7.09, 10.46], [-0.95, 1.29, 11.04], [-0.94, 6.82, 12.16], [-2.84, 1.61, 12.72], [-0.95, 9.29, 12.82], [-2.84, 4.11, 13.3], [-2.84, 9.56, 14.53], [-0.95, 3.84, 15.01], [-2.84, 7.06, 15.11], [-0.95, 1.34, 15.59], [-0.95, 6.8, 16.81], [-2.84, 1.61, 17.29], [-0.95, 9.29, 17.4], [-2.84, 4.11, 17.88], [-2.84, 9.56, 19.1], [-0.95, 3.84, 19.58], [-2.84, 7.06, 19.68], [-0.95, 1.34, 20.16], [-0.95, 6.8, 21.38], [-2.84, 1.61, 21.86], [-0.95, 9.29, 21.97], [-2.84, 4.11, 22.45], [-2.84, 9.56, 23.67], [-0.95, 3.84, 24.15], [-2.89, 7.09, 24.33], [-0.97, 1.3, 24.48], [-1.03, 6.68, 26.0], [-2.83, 1.42, 26.27], [-0.9, 9.21, 26.81], [-3.09, 3.58, 27.47], [-2.81, 9.86, 28.31], [-0.91, 3.02, 28.67], [-2.9, 7.53, 29.34], [-0.38, 5.12, 29.88], [-8.52, 0.51, 6.89], [-10.41, 1.53, 8.25], [-8.52, 9.2, 8.17], [-10.41, 4.1, 8.72], [-10.41, 9.58, 9.85], [-8.52, 3.81, 10.38], [-10.41, 7.09, 10.46], [-8.52, 1.29, 11.04], [-8.52, 6.82, 12.16], [-10.41, 1.61, 12.72], [-8.52, 9.29, 12.82], [-10.41, 4.11, 13.3], [-10.41, 9.56, 14.53], [-8.52, 3.84, 15.01], [-10.41, 7.06, 15.11], [-8.52, 1.34, 15.59], [-8.52, 6.8, 16.81], [-10.41, 1.61, 17.29], [-8.52, 9.29, 17.4], [-10.41, 4.11, 17.88], [-10.41, 9.56, 19.1], [-8.52, 3.84, 19.58], [-10.41, 7.06, 19.68], [-8.52, 1.34, 20.16], [-8.52, 6.8, 21.38], [-10.41, 1.61, 21.86], [-8.52, 9.29, 21.97], [-10.41, 4.11, 22.45], [-10.41, 9.56, 23.67], [-8.52, 3.84, 24.15], [-10.4, 7.06, 24.43], [-8.49, 1.3, 24.47], [-8.42, 6.69, 26.01], [-10.41, 1.23, 26.2], [-8.56, 9.21, 26.81], [-10.42, 3.57, 26.72], [-10.41, 8.99, 28.49], [-8.56, 3.01, 28.67], [-10.41, 6.44, 28.28], [-9.09, 5.12, 29.88], [-7.57, 1.2, 43.99], [-4.73, 1.2, 44.31], [-4.73, 1.19, 41.15], [-7.57, 1.2, 41.13], [-7.57, 1.19, 38.18], [-4.73, 1.19, 38.18], [-4.74, 1.17, 35.13], [-4.74, 3.9, 35.06], [-7.45, 1.26, 31.02], [-4.74, 1.02, 32.21], [-7.57, 6.65, 43.99], [-4.73, 6.65, 44.31], [-4.73, 6.65, 41.15], [-7.57, 6.65, 41.13], [-7.57, 6.64, 38.18], [-4.73, 6.64, 38.18], [-4.73, 6.63, 35.29], [-4.74, 9.36, 35.17], [-7.56, 6.63, 32.05], [-4.73, 6.7, 32.45], [-4.73, 9.38, 43.99], [-1.9, 9.38, 44.31], [-1.89, 9.37, 41.15], [-4.74, 9.37, 41.13], [-4.73, 9.37, 38.18], [-1.89, 9.37, 38.18], [-1.9, 9.39, 35.15], [-1.9, 1.19, 35.19], [-4.74, 9.21, 31.21], [-1.93, 9.53, 32.15], [-1.9, 1.2, 43.99], [-10.41, 1.2, 44.31], [-10.41, 1.19, 41.15], [-1.9, 1.2, 41.13], [-1.89, 1.19, 38.18], [-10.41, 1.19, 38.18], [-10.42, 1.2, 35.16], [-10.41, 3.93, 35.26], [-2.02, 1.26, 31.01], [-10.41, 1.19, 31.91], [-4.73, 3.92, 43.99], [-1.9, 3.92, 44.31], [-1.89, 3.92, 41.15], [-4.74, 3.92, 41.13], [-4.73, 3.92, 38.18], [-1.89, 3.92, 38.18], [-1.9, 3.91, 35.25], [-1.9, 6.65, 35.11], [-4.74, 3.91, 31.88], [-1.96, 3.74, 32.34], [-1.9, 6.65, 43.99], [-10.41, 6.65, 44.31], [-10.41, 6.65, 41.15], [-1.9, 6.65, 41.13], [-1.89, 6.64, 38.18], [-10.41, 6.64, 38.18], [-10.41, 6.66, 35.28], [-10.42, 9.39, 35.0], [-1.9, 6.63, 32.05], [-10.41, 6.72, 32.4], [-10.41, 9.38, 43.99], [-7.57, 9.38, 44.31], [-7.57, 9.37, 41.15], [-10.41, 9.37, 41.13], [-10.41, 9.37, 38.18], [-7.57, 9.37, 38.18], [-7.57, 9.39, 35.15], [-7.58, 1.19, 35.2], [-10.41, 9.39, 31.89], [-7.54, 9.53, 32.16], [-10.41, 3.92, 43.99], [-7.57, 3.92, 44.31], [-7.57, 3.92, 41.15], [-10.41, 3.92, 41.13], [-10.41, 3.92, 38.18], [-7.57, 3.92, 38.18], [-7.57, 3.91, 35.25], [-7.57, 6.65, 35.11], [-10.42, 3.9, 32.35], [-7.52, 3.74, 32.34]], "relaxed_positions_A": [[-4.73, 0.51, 6.89], [-6.62, 1.53, 8.25], [-4.73, 9.2, 8.17], [-6.63, 4.1, 8.72], [-6.63, 9.58, 9.85], [-4.73, 3.81, 10.38], [-6.62, 7.09, 10.46], [-4.73, 1.29, 11.04], [-4.73, 6.82, 12.16], [-6.62, 1.61, 12.72], [-4.73, 9.29, 12.82], [-6.62, 4.11, 13.3], [-6.62, 9.56, 14.53], [-4.73, 3.84, 15.01], [-6.62, 7.06, 15.11], [-4.73, 1.34, 15.59], [-4.73, 6.8, 16.81], [-6.62, 1.61, 17.29], [-4.73, 9.29, 17.4], [-6.62, 4.11, 17.88], [-6.62, 9.56, 19.1], [-4.73, 3.84, 19.58], [-6.62, 7.06, 19.68], [-4.73, 1.34, 20.16], [-4.73, 6.8, 21.38], [-6.62, 1.61, 21.86], [-4.73, 9.29, 21.97], [-6.62, 4.11, 22.45], [-6.62, 9.56, 23.67], [-4.73, 3.84, 24.15], [-6.47, 7.13, 24.45], [-4.73, 1.33, 24.56], [-4.67, 7.05, 26.29], [-6.64, 1.46, 26.24], [-4.81, 9.57, 26.86], [-6.42, 3.68, 27.31], [-6.07, 10.26, 28.91], [-4.61, 2.65, 29.05], [-6.86, 7.99, 29.5], [-5.33, 6.17, 28.95], [-0.95, 0.51, 6.89], [-2.84, 1.53, 8.25], [-0.95, 9.2, 8.17], [-2.84, 4.1, 8.72], [-2.84, 9.58, 9.85], [-0.95, 3.81, 10.38], [-2.84, 7.09, 10.46], [-0.95, 1.29, 11.04], [-0.94, 6.82, 12.16], [-2.84, 1.61, 12.72], [-0.95, 9.29, 12.82], [-2.84, 4.11, 13.3], [-2.84, 9.56, 14.53], [-0.95, 3.84, 15.01], [-2.84, 7.06, 15.11], [-0.95, 1.34, 15.59], [-0.95, 6.8, 16.81], [-2.84, 1.61, 17.29], [-0.95, 9.29, 17.4], [-2.84, 4.11, 17.88], [-2.84, 9.56, 19.1], [-0.95, 3.84, 19.58], [-2.84, 7.06, 19.68], [-0.95, 1.34, 20.16], [-0.95, 6.8, 21.38], [-2.84, 1.61, 21.86], [-0.95, 9.29, 21.97], [-2.84, 4.11, 22.45], [-2.84, 9.56, 23.67], [-0.95, 3.84, 24.15], [-2.86, 7.1, 24.16], [-0.99, 1.3, 24.53], [-1.01, 6.79, 25.85], [-2.83, 1.52, 26.27], [-1.01, 9.15, 26.66], [-3.02, 3.79, 27.27], [-3.29, 9.91, 28.77], [-0.93, 3.17, 28.62], [-3.21, 7.52, 29.45], [-0.42, 5.27, 29.83], [-8.52, 0.51, 6.89], [-10.41, 1.53, 8.25], [-8.52, 9.2, 8.17], [-10.41, 4.1, 8.72], [-10.41, 9.58, 9.85], [-8.52, 3.81, 10.38], [-10.41, 7.09, 10.46], [-8.52, 1.29, 11.04], [-8.52, 6.82, 12.16], [-10.41, 1.61, 12.72], [-8.52, 9.29, 12.82], [-10.41, 4.11, 13.3], [-10.41, 9.56, 14.53], [-8.52, 3.84, 15.01], [-10.41, 7.06, 15.11], [-8.52, 1.34, 15.59], [-8.52, 6.8, 16.81], [-10.41, 1.61, 17.29], [-8.52, 9.29, 17.4], [-10.41, 4.11, 17.88], [-10.41, 9.56, 19.1], [-8.52, 3.84, 19.58], [-10.41, 7.06, 19.68], [-8.52, 1.34, 20.16], [-8.52, 6.8, 21.38], [-10.41, 1.61, 21.86], [-8.52, 9.29, 21.97], [-10.41, 4.11, 22.45], [-10.41, 9.56, 23.67], [-8.52, 3.84, 24.15], [-10.39, 7.03, 24.2], [-8.51, 1.3, 24.51], [-8.5, 6.84, 25.95], [-10.42, 1.26, 26.23], [-8.6, 9.22, 26.59], [-10.4, 3.63, 26.77], [-10.45, 9.14, 28.2], [-8.53, 3.12, 28.65], [-10.43, 6.5, 28.22], [-9.07, 5.24, 29.82], [-7.62, 1.23, 43.78], [-4.78, 1.23, 44.1], [-4.78, 1.22, 40.94], [-7.62, 1.22, 40.92], [-7.62, 1.22, 37.97], [-4.78, 1.22, 37.97], [-4.79, 1.2, 35.03], [-4.79, 3.92, 34.98], [-7.54, 1.23, 30.99], [-4.8, 1.15, 32.13], [-7.62, 6.68, 43.78], [-4.78, 6.68, 44.1], [-4.78, 6.67, 40.94], [-7.62, 6.68, 40.92], [-7.62, 6.67, 37.97], [-4.78, 6.67, 37.97], [-4.78, 6.65, 35.18], [-4.78, 9.38, 35.0], [-7.56, 6.69, 31.99], [-4.76, 6.63, 32.43], [-4.78, 9.4, 43.78], [-1.94, 9.4, 44.1], [-1.94, 9.4, 40.94], [-4.78, 9.4, 40.92], [-4.78, 9.4, 37.97], [-1.94, 9.4, 37.97], [-1.93, 9.41, 35.04], [-1.95, 1.22, 35.07], [-4.81, 9.25, 31.52], [-1.96, 9.6, 32.12], [-1.94, 1.23, 43.78], [-10.46, 1.23, 44.1], [-10.46, 1.22, 40.94], [-1.94, 1.22, 40.92], [-1.94, 1.22, 37.97], [-10.46, 1.22, 37.97], [-10.46, 1.24, 35.0], [-10.47, 3.96, 35.13], [-2.16, 1.25, 30.84], [-10.48, 1.28, 31.9], [-4.78, 3.95, 43.78], [-1.94, 3.95, 44.1], [-1.94, 3.95, 40.94], [-4.78, 3.95, 40.92], [-4.78, 3.94, 37.97], [-1.94, 3.94, 37.97], [-1.95, 3.93, 35.06], [-1.95, 6.67, 35.01], [-4.83, 3.97, 31.68], [-2.03, 3.77, 32.19], [-1.94, 6.68, 43.78], [-10.46, 6.68, 44.1], [-10.46, 6.67, 40.94], [-1.94, 6.68, 40.92], [-1.94, 6.67, 37.97], [-10.46, 6.67, 37.97], [-10.46, 6.7, 35.1], [-10.46, 9.42, 35.04], [-1.96, 6.7, 32.05], [-10.44, 6.78, 32.29], [-10.46, 9.4, 43.78], [-7.62, 9.4, 44.1], [-7.62, 9.4, 40.94], [-10.46, 9.4, 40.92], [-10.46, 9.4, 37.97], [-7.62, 9.4, 37.97], [-7.64, 9.42, 35.08], [-7.63, 1.22, 35.07], [-10.47, 9.49, 32.2], [-7.63, 9.62, 32.27], [-10.46, 3.95, 43.78], [-7.62, 3.95, 44.1], [-7.62, 3.95, 40.94], [-10.46, 3.95, 40.92], [-10.46, 3.94, 37.97], [-7.62, 3.94, 37.97], [-7.63, 3.93, 35.07], [-7.62, 6.67, 35.01], [-10.46, 3.98, 32.32], [-7.58, 3.78, 32.22]], "largest_force_eV_per_A": 0.049}, "notes_on_the_results": {"known_limit": "Against measurements of liquid metals on crystals with a gap, this method's works of separation did worse than predicting no change. They are those of ideal, clean faces, and can be many times the measured ones, above all on diamond, SiC and nitrides. ", "warnings": ["The joined cell has rearranged, moving an atom of Ge in GeSe by 1.8 Å and an atom of Nd in NdS by 1.4 Å, and another search could end elsewhere.", "The calculated cell of GeSe differs in shape from its measured one by over 5%, so the fit and the strains may not be the real crystal's."]}, "run_times": ["structure search with the learned potential PET-MAD and D3 (200 atoms): 389 s on 16 vCPUs (AMD EPYC).", "r²SCAN+rVV10 potentials and edges of a bulk crystal in our DFT code (8 atoms): 7 s on 16 vCPUs (AMD EPYC).", "HSE06 band edges of a bulk crystal in our DFT code (8 atoms): 10 s on 16 vCPUs (AMD EPYC).", "r²SCAN+rVV10 relaxation of a slab in our DFT code, 3 runs (80 to 200 atoms): 95 to 2,679 s each on 16 vCPUs (AMD EPYC).", "r²SCAN+rVV10 single point of a slab in our DFT code, 2 runs (120 to 200 atoms): 172 to 467 s each on 60 vCPUs (AMD EPYC).", "r²SCAN+rVV10 single point of a slab in our DFT code (80 atoms): 164 s on 16 vCPUs (AMD EPYC)."]}